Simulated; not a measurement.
{"formula": "LaSF", "space_group": "P6_3/mmc", "property": "orbital make-up of the electronic states", "method": {"name": "r²SCAN, with Löwdin's projections of the states", "program": "our DFT code", "known_error": "In our tests on 61 crystals, our DFT code and VASP agreed within 0.05 eV on a centre and 1 point on a share nine times in ten, but another choice of orbitals often changes a share by 10 to 60% of itself, and typically moves a centre by 0.1 eV, or by 0.3 for an early metal's d and 0.7 for a metal's p."}, "notes": ["Our DFT code projects the states on free atoms' orbitals, made orthogonal by Löwdin's method, and our own script averages over energy, so counts and shares are approximate.", "A shell's centre is the mean energy of the middle 80% of its filled states, over all its element's atoms, and its marks are the means around their 10% and 90% points. Its count includes its share of the bonds, so a formally empty shell has one too.", "What a shell has below the lowest energy that is counted, as in the 2s bands of N, O and F, is left out, so its count can be short.", "Energies are from the valence-band top, and states are counted down to −12 eV. A shell may have gaps between its marks, so its centre is a mean and needn't be a level. Weight in a distant band can pull a mark far out, and the centre too.", "The shares of the highest filled and the lowest empty state are means over any states that are degenerate with them. Those within 0.3 eV can differ, since a flatter band nearby can outweigh that state.", "The rest of the states lies in shells that aren't named, such as most elements' outer s, or in no orbital, as between the atoms. Most metals' empty p shells aren't projected on, so their neighbours' counts and shares take in part of that weight.", "The d shell of La is wide enough to take in part of the neighbours' states, so its weight in the filled states can be too high.", "The f shell of La is empty in the free atom, so its count is mixed in from other states, and its weight in the filled states depends much on the projection.", "r²SCAN puts the empty f levels of La too low, so their share of the lowest empty states can be too high.", "The remaining notes are on the crystal's structure and ground state.", "The gap in r²SCAN is typically 20 to 30% too narrow, by our tests."], "caution": "The crystal's structure or ground state is in some doubt; see the notes after the results.", "structure": {"cell": {"a": 4.308, "c": 17.547}, "sites": [["La", "2a", 0, 0, 0], ["La", "2c", "1/3", "2/3", 0.25], ["S", "4f", "1/3", "2/3", 0.0841], ["F", "2b", 0, 0, 0.25], ["F", "2d", "1/3", "2/3", 0.75]], "relaxed_in": "r²SCAN", "starting_structure": "a calculated one from the Alexandria database"}, "values": {"filled_shells": {"La 5d": {"electrons_per_atom": 1.3, "centre_eV": -2.74, "lower_mark_eV": -9.2, "upper_mark_eV": -0.7}, "La 4f": {"electrons_per_atom": 0.2, "centre_eV": -1.55, "lower_mark_eV": -5.1, "upper_mark_eV": -0.2}, "S 3p": {"electrons_per_atom": 4.7, "centre_eV": -0.96, "lower_mark_eV": -1.8, "upper_mark_eV": -0.2}, "F 2p": {"electrons_per_atom": 5.5, "centre_eV": -3.92, "lower_mark_eV": -5.2, "upper_mark_eV": -3.0}}, "shares_within_0.3_eV_of_the_valence_band_top_percent": {"S 3p": 87, "La 4f": 5, "La 5d": 4, "the rest": 3}, "shares_within_0.3_eV_of_the_conduction_band_bottom_percent": {"La 5d": 67, "La 4f": 21, "S 3p": 5, "F 2p": 1, "the rest": 7}, "shares_of_the_highest_filled_state_percent": {"S 3p": 90, "La 4f": 8, "the rest": 2}, "shares_of_the_lowest_empty_state_percent": {"La 5d": 80, "La 4f": 7, "S 3p": 5, "the rest": 8}}, "ground_state": {"method": "r²SCAN", "program": "our DFT code", "energy_above_hull_meV_per_atom": 107, "magnetic_order": "none"}, "notes_on_the_results": {"notes": ["The remaining notes are on the crystal's structure and ground state.", "The crystal lies 107 meV per atom above another structure of this formula, a measured one (COD 1521890) in space group P4/nmm."]}, "run_times": {"this_property": ["Our DFT code, r²SCAN single point with density of states (12 atoms, 147 k-points, 900-point k-mesh for the density of states): 14 s on 16 vCPUs (Intel Xeon)."]}}